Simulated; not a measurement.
{"formula": "Na2O", "space_group": "Fm-3m", "property": "relaxed structure and ground state", "method": {"name": "PBE", "program": "dft", "in_general": "The crystal is relaxed with density functional theory in a plane-wave PAW code, using PBE, a GGA functional, with spin. DFT starts from a learned potential's guess (PET-MAD or PET-OMat) where that lies near the starting structure, and from the starting structure too where the guess goes far. A few collinear magnetic orders are tried wherever a moment survives, and the relaxation keeps the starting symmetry unless such an order lowers it. All this is at 0 K, for perfectly ordered crystals, without zero-point energy, spin–orbit coupling, a Hubbard U or long-range dispersion forces."}, "values": {"volume_Å3_per_atom": 14.57, "density_g_per_cm3": 2.36, "formation_energy_eV_per_atom": -1.198, "band_gap_eV": 1.89, "least_direct_gap_eV": 1.89, "magnetic_order": "none"}, "structure": {"cell": {"a": 5.591}, "sites": [["Na", "8c", 0.25, 0.25, 0.25], ["O", "4a", 0, 0, 0]], "relaxed_in": "PBE", "starting_structure": "a measured one from the Crystallography Open Database", "before_relaxation": {"space_group": "Fm-3m", "cell": {"a": 5.55}, "sites": [["Na", "8c", 0.25, 0.25, 0.25], ["O", "4a", 0, 0, 0]]}}, "measured": ["Measured at an unlisted temperature: a = 5.550 Å (Zintl et al., Zeitschrift für Elektrochemie und angewandte physikalische Chemie 40, 588, 1934; COD 1010876). Cells that old were often given in kX units, and so may be 0.2% too short. The relaxed volume is 2.2% larger."], "notes_on_the_results": {"notes": ["Relaxed Na₂O: space group Fm-3m, 3 atoms in the primitive cell, 14.57 Å³ per atom, 2.36 g/cm³", "Neighbours: Na has 4 O at 2.42 Å [NaO₄ tetrahedron]. O has 8 Na at 2.42 Å [ONa₈ cube]. The shortest Na–Na distance is 2.80 Å.", "Formation energy: −1.198 eV per atom, from bcc Na (space group Im-3m) and O₂ molecules.", "Magnetism: no moments survive from a start with parallel spins.", "Band gap (PBE): 1.89 eV, direct, at Γ. The valence bands are as high at a point near k = (0.25, 0.25, 0), to within 0.01 eV. Here k is in the reciprocal axes of the conventional cell."]}, "run_times": {"this_calculation": ["PBE single point, 2 runs (3 atoms): 3 s (6×6×6 k-mesh, spin-polarised) and 4 s (1,024 k-points) on 4 vCPUs (AMD EPYC).", "PBE relaxation (3 atoms, 6×6×6 k-mesh, 5 steps): 4 s on 4 vCPUs (Intel Xeon).", "PBE single point with band energies, 2 runs (3 atoms, 6×6×6 k-mesh): 3 s (bands at 9 k-points) and 4 s (bands at 69 k-points) on 4 vCPUs (AMD EPYC).", "Together these used 72 vCPU-seconds."]}}